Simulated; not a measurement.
{"formula": "Y2S3", "space_group": "P2_1/m", "property": "pair of antisites", "of": {"defect": "S and Y on each other's sites", "ends_as": "another defect, in which an exchanged atom lies far from the site that it was given", "charge": 0}, "method": {"name": "r²SCAN supercell, relaxed in a fixed cell", "program": "dft", "known_error": "It wasn't checked against measurement; in our tests larger cells changed it by up to 0.52 eV, and may change it by more where the two atoms aren't neighbours or leave their sites."}, "notes": ["Two nearby atoms of unlike elements, from among S and Y, were exchanged in a supercell of 90 atoms that repeats every 10.2 Å, and all atoms were relaxed in the fixed cell.", "Only the neutral defect was calculated, though in a crystal with a gap a charged one may cost less.", "An element's sites are numbered in the order in which the structure lists them.", "The remaining notes are on the crystal's structure and ground state.", "A real form can lie above another if it is made at high pressure or temperature. DFT can also misrank two forms, as r²SCAN puts rutile above anatase, and hcp Co above bcc.", "The gap in r²SCAN is typically 20 to 30% too narrow, by our tests."], "caution": "Some of these results are doubtful; see the notes after them.", "structure": {"cell": {"a": 10.201, "b": 4.033, "c": 17.646, "beta": 98.63}, "sites": [["Y", "2e", 0.013, 0.25, 0.101], ["Y", "2e", 0.3112, 0.25, 0.4798], ["Y", "2e", 0.3126, 0.25, 0.7796], ["Y", "2e", 0.3757, 0.25, 0.0699], ["Y", "2e", 0.6702, 0.25, 0.7185], ["Y", "2e", 0.9513, 0.25, 0.3852], ["S", "2e", 0.1323, 0.25, 0.9687], ["S", "2e", 0.1816, 0.25, 0.3184], ["S", "2e", 0.2306, 0.25, 0.6273], ["S", "2e", 0.4484, 0.25, 0.9248], ["S", "2e", 0.4928, 0.25, 0.2319], ["S", "2e", 0.5491, 0.25, 0.5757], ["S", "2e", 0.7897, 0.25, 0.8687], ["S", "2e", 0.8619, 0.25, 0.2177], ["S", "2e", 0.8844, 0.25, 0.5327]], "relaxed_in": "r²SCAN", "starting_structure": "a measured one from the Crystallography Open Database"}, "values": {"energy_to_exchange_two_nearby_atoms_eV": 7.88}, "ground_state": {"method": "r²SCAN", "program": "dft", "energy_above_hull_meV_per_atom": 9, "magnetic_order": "none"}, "notes_on_the_results": {"notes": ["The cheapest pair that stays exchanged is S1–Y1 (4.90 Å), whose exchange takes 7.88 eV.", "The exchanged Y ends 2.4 Å and the exchanged S ends 1.8 Å from the site that it was given, so the energy is that of what the swap turns into, and not of a plain pair of antisites. The distances that shorten by 0.4 Å or more, to under 3.6 Å, are 1 S–Y from 4.03 to 2.60 Å, 1 Y–Y from 4.93 to 3.35 Å, 1 S–Y from 3.43 to 2.67 Å, 1 S–Y from 5.29 to 2.70 Å, 1 S–Y from 3.87 to 2.71 Å, 1 S–Y from 4.03 to 2.79 Å and 9 more, which may include new bonds. In all, 2 S and 3 Y move by 0.6 to 2.4 Å.", "It has a moment of 1.31 μB. This cell's electrons don't divide between the spins in whole numbers, as a lone defect's would, so its moment is unsure. The crystal's gap in r²SCAN is 1.87 eV, and the swap leaves 1.0 electrons in it, about 1.2 eV above the valence band, and 1.0 electrons in levels about 0.2 eV under the conduction band. In so small a cell, the swap's energy can lie 0.5 eV from a lone one's.", "A learned potential (PET-OMat) gave DFT its first guesses. It also pushed the atoms around this pair to look for other minima, and the lowest that it reached in that way led DFT to a higher form. Also relaxed: S1–Y4 (5.51 Å) from its first guess, 0.20 eV higher; another S1–Y4 (5.51 Å) from its first guess, 0.20 eV higher; S3–Y2 (5.67 Å) from a pushed guess, 0.30 eV higher; S6–Y1 (6.99 Å) from its first guess, 0.40 eV higher; S6–Y6 (5.43 Å), 0.51 eV higher; another S6–Y6 (5.43 Å), 0.51 eV higher; S3–Y4 (6.50 Å) from a pushed guess, 0.51 eV higher; S6–Y1 (6.99 Å) from a pushed guess, 0.51 eV higher; S1–Y1 (4.90 Å) from a pushed guess, 0.55 eV higher; S1–Y4 (5.51 Å) from a pushed guess, 0.61 eV higher; another S1–Y4 (5.51 Å) from a pushed guess, 0.61 eV higher; S3–Y5 (6.65 Å), 0.62 eV higher; and 4 more. S1–Y1 (2.69 Å), S1–Y4 (2.83 Å), S3–Y3 (2.69 Å), S4–Y4 (2.69 Å), S7–Y5 (2.75 Å), S8–Y3 (2.69 Å), S9–Y5 (4.20 Å), S4–Y1 (5.08 Å), S7–Y4 (2.94 Å), S8–Y1 (2.75 Å), S6–Y2 (2.73 Å), S3–Y6 (2.73 Å), S6–Y5 (2.63 Å), S3–Y5 (4.53 Å), S9–Y6 (2.87 Å), S9–Y6 (2.79 Å), S4–Y4 (2.77 Å), S3–Y2 (2.84 Å), S2–Y6 (2.78 Å), S2–Y5 (2.66 Å), S9–Y2 (2.82 Å), S7–Y1 (2.84 Å), S5–Y5 (2.83 Å), S5–Y3 (2.86 Å), S4–Y3 (2.72 Å), S8–Y4 (5.25 Å), S8–Y6 (2.96 Å), S1–Y1 (2.79 Å), S5–Y4 (2.93 Å), S2–Y1 (3.96 Å), S5–Y2 (5.56 Å), S6–Y4 (6.51 Å), S7–Y1 (4.38 Å), S8–Y6 (5.00 Å), another S4–Y1 (5.08 Å), another S3–Y5 (4.53 Å), S1–Y3 (5.71 Å), S4–Y3 (4.87 Å), S3–Y2 (4.94 Å), S2–Y6 (4.90 Å), another S8–Y4 (5.25 Å), S1–Y4 (4.93 Å), S8–Y1 (4.88 Å) and S2–Y1 (5.65 Å) don't count, since on relaxing one of the two atoms goes back to its own site, or to another site of its element, or a like atom takes the site that it left. But the exchange of S4–Y1 (5.08 Å) then leaves another defect, with an atom of Y 2.5 Å from the nearest Y site. That takes only about 1.7 eV, on the relaxation's k-points and with no further check, so the crystal may disorder more easily than its swap suggests. Further pairs were relaxed only with that potential, which puts S3–Y5 (6.07 Å), S5–Y1 (5.09 Å), S6–Y3 (6.93 Å) and 25 more higher, though it can misrank them, but can't rule out S2–Y3 (5.46 Å), another S2–Y3 (5.46 Å), S1–Y5 (5.94 Å) and 15 more. The relaxation kept any symmetry that the pair has, which may be all that stops its atoms from going back.", "The remaining notes are on the crystal's structure and ground state.", "The crystal lies 9 meV per atom above another structure of this formula, one built by analogy with a form of Tm₂S₃, in space group Ia-3."]}, "run_times": {"this_property": ["The learned potential PET-OMat, relaxations of a supercell with an antisite pair, 2 runs (90 atoms): 3.1 min (38 defect positions) and 3.9 min (64 defect positions) on 16 vCPUs.", "r²SCAN relaxation in a fixed cell, 79 runs (90 atoms, 4 k-points): from 25 s (6 steps) to 9.1 min (spin-polarised, 14 steps) on 16 vCPUs, summing to 3.3 h.", "r²SCAN single point, 126 runs: from 10 s (30 atoms, 36 k-points) to 6.0 min (90 atoms, 4 k-points, spin-polarised) on 16 vCPUs, summing to 2.3 h.", "r²SCAN single point (30 atoms, 12 k-points): 8 s on 4 vCPUs (AMD EPYC).", "Together these used 93 vCPU-hours.", "Its runs, timed or not, include those on the perfect crystal."]}}